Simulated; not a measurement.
{"title": "H₂O breaking the Si–N back bond of (*N)₃Si(NH₂), on amorphous Si₃N₄ with 4.3 NH₂ and 4.3 NH per nm², at site 3", "sort": "cleavage of a back bond", "process": "chemical etching, by neutral molecules or atoms in a vacuum, with no ions, light or solvent", "equation": "(*N)₃Si(NH₂) + H₂O(g) → (*N)₂Si(NH₂)(OH) + *NH", "notation": "A star marks an atom that is bound to the rest of the solid, a dot a dangling bond, and (g) one molecule or atom in the gas.", "surface": "amorphous Si₃N₄ with 4.3 NH₂ and 4.3 NH per nm². The values are those of this slab's site 3 alone, and a glass's other sites can differ widely, even with the same formula.", "molecules": ["H₂O, water"], "series": [{"series": "A molecule breaks one of a surface atom's bonds (the proton's relay: none; the surface: amorphous Si₃N₄ with 4.3 NH₂ and 4.3 NH per nm²; the site: 3; the bond: to *N (a back bond); the atom's end groups: (NH₂); the atom's bonds to the solid: 3)", "what_changes": "the etchant", "here": "H₂O"}, {"series": "A molecule breaks one of a surface atom's bonds (the etchant: H₂O; the proton's relay: none; the surface: amorphous Si₃N₄ with 4.3 NH₂ and 4.3 NH per nm²; the site: 3; the bond: to *N (a back bond); the atom's bonds to the solid: 3)", "what_changes": "the atom's end groups", "here": "(NH₂)"}, {"series": "A molecule breaks one of a surface atom's bonds (the etchant: H₂O; the proton's relay: none; the atom's end groups: (NH₂); the atom's bonds to the solid: 3; the kind of bond: one to the solid)", "what_changes": "the surface and its site, and where an atom has unlike bonds the one that breaks", "here": "amorphous Si₃N₄ with 4.3 NH₂ and 4.3 NH per nm²; site 3; (*N)₃Si(NH₂); bond to *N (a back bond)"}], "method": {"slab": "The slab was cut from a glass that learned NEP potentials quenched from the melt, and that r²SCAN+rVV10 relaxed to zero stress. Its lower part is held, and the cut bonds there are capped with H. The learned PET-MAD-S 1.6 annealed both the glass and the slab's top, and r²SCAN+rVV10 then chose among several forms. For this record DFT relaxed all but the 39 held atoms of the slab's 105 (Si₃₁N₄₆H₂₈), in a periodic cell of 10.73 by 10.87 Å at 87° (1.16 nm²) that is 25 Å high. The cell's sides and the held atoms' places were set beforehand, with our DFT code, another plane-wave PAW code.", "dft": "Plane-wave PAW DFT in VASP 6.6.1, with a cutoff of 500 eV, the Γ point alone, Gaussian smearing of 0.01 eV and a dipole correction. Each gas is one molecule in a box, at the same cutoff. The PAW datasets are VASP's H_GW, N_GW_new, O_GW_new and Si, whose projectors are applied in real space on slabs. Structures were converged on r²SCAN+rVV10's own forces, to 0.03 eV/Å unless a doubt says otherwise, by our optimiser, in which a learned potential only chooses the next point. Each energy is then a single point from a fresh start, with its total moment held at a whole number. Where a closed shell on a slab had orbitals that polarise easily, or a narrow gap, a start with opposed moments was tried too, and a triplet if that won, if the gap was narrow or, in r²SCAN+rVV10, if one atom had filled and empty levels close together. A molecule with a small gap was tried at other total moments. Other methods began from r²SCAN+rVV10's moments, and on a slab kept an open shell's total. The lowest state is given, and that search can miss a lower one. The values in HSE06-D3(BJ), rev-vdW-DF2 and RPBE are such single points on r²SCAN+rVV10's structures, and not those methods' own minima or saddles. RPBE has no dispersion term, so can put a state that dispersion binds, as it does a large adsorbed molecule, far too high. Short launches in RPBE start each run, seed its spins, and print the charges of r²SCAN+rVV10's orbitals, which they then hold still. Their energies and forces, of which VASP can warn, aren't used. HSE06's exact exchange is on VASP's coarser grid (PRECFOCK = Fast), which by an estimate puts about 1% of such cases off by 0.02 to 0.05 eV, or over 10% of a small value.", "search": "Paths were searched with the potential PET-MAD (PET-MAD-S 1.6, learned from r²SCAN without spin), with D3(BJ) added. From 3 choices of reacting atoms it relaxed 158 poses with the bonds half made, tried to climb from 8 of them to saddles, and drove the bonds from 16 other starts, and found 23 paths, repeats included. 5 of the lowest paths were then tried in DFT. Each saddle has a negative curvature in DFT, and was followed down on both sides. A lower path, or another reaction altogether, may exist. Any barrier between the gas and the path's start wasn't searched for in DFT. Beside those counts, a second search from 28 new starts, with another learned potential, offered DFT two further paths. The lowest product was also sought by a second search, from new starts. ", "zero_point_terms": "They are harmonic, from the vibrations of 15 atoms at and around the reacting bonds, with all the others held. DFT's are from central differences of 0.03 Å, which soften the turning of an X–H, so that a free H₂'s or HF's reads up to about 200i cm⁻¹. "}, "known_errors": ["Where 17 saddles from the same search were set against experiments, mostly for small molecules on silicon and metals, r²SCAN+rVV10's energy from the gas was off by 0.38 eV on average (70% of their mean size), and too low in 16. Against seven measured activation energies of eliminations from silanes, halodisilanes and germanes in the gas, r²SCAN+rVV10 with zero-point terms was off by 0.18 eV on average (8%), and missed our mark on the changes between like reactions (0.28 eV off, or about 100% of their mean size). On those molecules ωB97M-V (7%) and CCSD(T) (5%) met our marks. The highest step of one atom's removal didn't predict the measured activation energies of eight whole etches of Si and SiO₂, and missed our mark. Three of those, all by halogens or their atoms, had a stage for which no path to a stable product was found, and the other five were off by 0.8 eV on average (about 80%). These checks, and any counts of repeated searches, are from calculations in our DFT code, another code. The quickest 26 of 28 steps that were searched afresh in both codes had the same sort of outcome, though in one a search found only a part of the path. Their r²SCAN+rVV10 barriers and other energies differed by a mean 0.018 eV (under 2%), and by at most 0.05 eV but for two reaction energies (0.13 and 0.28 eV), whose searches probably found different products. The other 2 weren't compared.", "In a random 44 steps with a whole barrier, a harder search from another seed moved that by a mean 0.04 eV (3%), and lowered no highest saddle by over 0.05 eV, but in two it found only a barrier 0.3 or 0.5 eV (5 or 48%) higher. Of eight with a partial or stray path, it lowered one by 1.05 eV (75% of those barriers' mean). Of 11 with no barrier, it gave a saddle in one. ", "Energies are electronic ones, extrapolated to no smearing, with no zero-point, thermal or entropy terms and no spin–orbit coupling. They hold for this slab and coverage, and the slab's size wasn't varied for this case."], "doubts": ["This is one patch of 1.2 nm² of one glass, whose sites differ from each other and from other patches'. Its top has tetrahedra that share an edge, which may be unusually reactive."], "reacting_bonds": {"mechanism_searched": "The reacting Si atom gains OH, and the N atom from which it parts gains H.", "site_and_mechanism": "directly", "bonds_to_form": ["Si63–O106", "N53–H107"], "bonds_to_break": ["O106–H107", "Si63–N53"]}, "outcome": "Three saddles were found on the path. On the way other bonds change, and later change back (in intermediate 1, N103–H108 formed, and O106–H108 parted). A proton is held on the way by the surface's own N, so the surface helps this path as a base or a relay would. ", "values": [{"quantity": "barrier", "definition": "The energy of saddle 2 less that of the adsorbed complex. It's the path's largest rise from a minimum to a later saddle. The path itself starts 0.32 eV above the latter, and no barrier between those two was calculated.", "eV": {"r²SCAN+rVV10": 1.89, "HSE06-D3(BJ)": 1.99, "rev-vdW-DF2": 1.79, "RPBE": 1.98}, "agreement": "The slab's 3 methods with dispersion span 0.20 eV, or 11% of r²SCAN+rVV10's value.", "zero_point_term_to_add_eV": {"r²SCAN+rVV10": 0.05}}, {"quantity": "saddle's energy from the gas", "definition": "The energy of saddle 2 less that of the reactants apart. It's negative where the saddle lies below the gas's level.", "eV": {"r²SCAN+rVV10": 1.16, "HSE06-D3(BJ)": 1.32, "rev-vdW-DF2": 1.13, "RPBE": 1.78}, "agreement": "The slab's 3 methods with dispersion agree on the sign, and span 0.19 eV, or 16% of r²SCAN+rVV10's value. RPBE, without dispersion, has the same sign as r²SCAN+rVV10.", "zero_point_term_to_add_eV": {"r²SCAN+rVV10": 0.17}}, {"quantity": "reverse barrier", "definition": "The energy of saddle 2 less that of the path's end. It's the largest such rise on the way back from the path's end.", "eV": {"r²SCAN+rVV10": 1.83, "HSE06-D3(BJ)": 1.86, "rev-vdW-DF2": 1.64, "RPBE": 1.71}, "agreement": "The slab's 3 methods with dispersion span 0.22 eV, or 12% of r²SCAN+rVV10's value.", "zero_point_term_to_add_eV": {"r²SCAN+rVV10": 0.02}}, {"quantity": "adsorption energy", "definition": "The energy of the adsorbed complex less that of the reactants apart. It's negative where the gas binds, before it reacts. Only places near the reacting sites were searched.", "eV": {"r²SCAN+rVV10": -0.72, "HSE06-D3(BJ)": -0.68, "rev-vdW-DF2": -0.66, "RPBE": -0.19}, "agreement": "The slab's 3 methods with dispersion agree on the sign, and span 0.06 eV, or 8% of r²SCAN+rVV10's value. RPBE, without dispersion, has the same sign as r²SCAN+rVV10.", "zero_point_term_to_add_eV": {"r²SCAN+rVV10": 0.12}}, {"quantity": "reaction energy", "definition": "The energy of the path's end less that of the reactants apart. It's negative where the step releases energy. The product is the minimum in which this path ends, and may not be the lowest.", "eV": {"r²SCAN+rVV10": -0.67, "HSE06-D3(BJ)": -0.55, "rev-vdW-DF2": -0.52, "RPBE": 0.07}, "agreement": "The slab's 3 methods with dispersion agree on the sign, and span 0.15 eV, or 22% of r²SCAN+rVV10's value. RPBE, without dispersion, has the opposite sign to r²SCAN+rVV10.", "zero_point_term_to_add_eV": {"r²SCAN+rVV10": 0.14}}, {"quantity": "reaction energy to the lowest product found", "definition": "The same equation's energy, to the lowest product of a separate search over sites and conformers, which a learned potential proposed and DFT relaxed. No path to that product is given. This case's series take this value. Its route or site: directly. In it N53 is bonded to H107, Si47 and Si61; Si63 is bonded to O106, N97, N66 and N45; O106 is bonded to H108 and Si63; H107 is bonded to N53.", "eV": {"r²SCAN+rVV10": -0.78, "HSE06-D3(BJ)": -0.65, "rev-vdW-DF2": -0.62, "RPBE": -0.06}, "agreement": "The slab's 3 methods with dispersion agree on the sign, and span 0.16 eV, or 21% of r²SCAN+rVV10's value. RPBE, without dispersion, has the same sign as r²SCAN+rVV10."}], "rate_constants": {"about": "log₁₀ of rates in s⁻¹ over one saddle at one site, by harmonic transition-state theory. Each takes its method's energies, and r²SCAN+rVV10's quantum vibrations of the atoms that the zero-point terms cover, with those under 50 cm⁻¹ raised to that. The spread is that of the methods with dispersion. It isn't the whole error, since tunnelling, other paths, anharmonic motion and the other atoms' entropy are left out. None is given where a barrier is too low for the theory, or from a molecule that the method binds by under 3kT. They haven't been checked against measurements, and aren't rates of growth or etching.", "tables": [{"of": "From the gas over saddle 2. It's for a free site and an ideal gas at 1 Torr, and holds while adsorbed molecules mostly desorb again. None is given where they would mostly fill the site.", "rates": [{"celsius": 25, "log10_per_second": {"r²SCAN+rVV10": null, "HSE06-D3(BJ)": -23.1, "rev-vdW-DF2": -19.9, "RPBE": -31.0}}, {"celsius": 250, "log10_per_second": {"r²SCAN+rVV10": -11.2, "HSE06-D3(BJ)": -12.7, "rev-vdW-DF2": -10.9, "RPBE": -17.2}, "spread_in_decades": 1.8}, {"celsius": 600, "log10_per_second": {"r²SCAN+rVV10": -6.3, "HSE06-D3(BJ)": -7.2, "rev-vdW-DF2": -6.1, "RPBE": -9.9}, "spread_in_decades": 1.1}]}, {"of": "From the adsorbed complex over saddle 2. The molecule can desorb instead, so this doesn't rank gases by how readily they react.", "rates": [{"celsius": 25, "log10_per_second": {"r²SCAN+rVV10": -20.8, "HSE06-D3(BJ)": -22.6, "rev-vdW-DF2": -19.2, "RPBE": -22.3}, "spread_in_decades": 3.4}, {"celsius": 250, "log10_per_second": {"r²SCAN+rVV10": -6.8, "HSE06-D3(BJ)": -7.9, "rev-vdW-DF2": -5.9, "RPBE": null}, "spread_in_decades": 2.0}, {"celsius": 600, "log10_per_second": {"r²SCAN+rVV10": 0.5, "HSE06-D3(BJ)": -0.1, "rev-vdW-DF2": 1.1, "RPBE": null}, "spread_in_decades": 1.2}]}, {"of": "Backwards from the path's end over saddle 2.", "rates": [{"celsius": 25, "log10_per_second": {"r²SCAN+rVV10": -18.8, "HSE06-D3(BJ)": -19.4, "rev-vdW-DF2": -15.7, "RPBE": -16.9}, "spread_in_decades": 3.7}, {"celsius": 250, "log10_per_second": {"r²SCAN+rVV10": -5.3, "HSE06-D3(BJ)": -5.6, "rev-vdW-DF2": -3.5, "RPBE": -4.2}, "spread_in_decades": 2.1}, {"celsius": 600, "log10_per_second": {"r²SCAN+rVV10": 1.9, "HSE06-D3(BJ)": 1.7, "rev-vdW-DF2": 2.9, "RPBE": 2.5}, "spread_in_decades": 1.2}]}]}, "states": {"about": "All of these are r²SCAN+rVV10's, unless a key names another method. An atom's number is its place in the cell, and a bonded neighbour is any atom within about 1.3 times the sum of the covalent radii, which at a saddle can be a mere contact. Energies count from the surface before the step, with any arriving gas far away. An imaginary wavenumber is from DFT's curvature along a direction that the optimiser's model gave, so its size is roughly a lower limit. Stiff vibrations are the harmonic ones above 1300 cm⁻¹, of the atoms around the reacting bonds alone. A slab's gap and edges are those of the whole thin slab at its k-points, surface states and underside included, so they aren't the material's own. Where a molecule has no bound empty level, its LUMO is a state of its box. The dipole is the whole cell's, and is positive where its positive end is on top. Bader's charges are from VASP's smooth valence density, in basins that critic2 found, and in tests lay up to 0.23 e from those of our DFT code (about 6% of Si's, and 10% of H's). ", "in_order": [{"state": "the surface before the step", "is": "a minimum", "lengths_Å": {"Si63–N53": 1.77}, "stiff_vibrations_per_cm": [1545, 1571, 3479, 3506, 3559, 3606], "bonded_neighbours_Å": {"N53": "Si47 1.74, Si63 1.77, Si61 1.79", "Si63": "N97 1.72, N66 1.75, N53 1.77, N45 1.77"}, "bader_charges_e": {"N53": -2.3, "Si63": 3.08}, "gap_eV": {"r²SCAN+rVV10": 3.74, "HSE06-D3(BJ)": 4.34}, "band_edges_from_the_vacuum_eV": {"r²SCAN+rVV10": {"highest_filled": -4.52, "lowest_empty": -0.78}, "HSE06-D3(BJ)": {"highest_filled": -5.17, "lowest_empty": -0.83}}, "dipole_e_Å": 0.48}, {"state": "the arriving gas", "is": "a molecule of H₂O", "lengths_Å": {"O106–H107": 0.96}, "stiff_vibrations_per_cm": [1629, 3778, 3882], "bonded_neighbours_Å": {"O106": "H107 0.96, H108 0.96", "H107": "O106 0.96"}, "bader_charges_e": {"O106": -1.25, "H107": 0.62}, "homo_lumo_gap_eV": {"r²SCAN+rVV10": 7.19, "HSE06-D3(BJ)": 7.95}}, {"state": "the adsorbed complex", "is": "a minimum off the path, the lowest that was found with the gas whole, which may lie at another site", "energy_eV": -0.72, "lengths_Å": {"O106–H107": 0.98, "H107–N97": 2.02, "H108–N44": 2.12}, "bonded_neighbours_Å": {"N44": "Si40 1.67, Si52 1.74, Si36 1.76", "N97": "H98 1.01, H99 1.02, Si63 1.75", "O106": "H108 0.97, H107 0.98", "H107": "O106 0.98", "H108": "O106 0.97"}, "bader_charges_e": {"N44": -2.31, "N97": -1.63, "O106": -1.34, "H107": 0.66, "H108": 0.62, "sum over the atoms from the gas": -0.06}, "gap_eV": {"r²SCAN+rVV10": 3.91, "HSE06-D3(BJ)": 4.62}, "dipole_e_Å": 0.25}, {"state": "the path's start", "is": "a minimum", "energy_eV": -0.4, "lengths_Å": {"Si63–O106": 4.17, "N53–H107": 5.39, "O106–H107": 0.96, "Si63–N53": 1.77}}, {"state": "saddle 1", "is": "a saddle", "energy_eV": 1.0, "lengths_Å": {"Si63–O106": 2.08, "N53–H107": 3.3, "O106–H107": 0.96, "Si63–N53": 1.83}, "angles_deg": {"H107–O106–Si63": 106, "N53–Si63–O106": 88, "O106–H107–N53": 46, "Si63–N53–H107": 49}, "imaginary_wavenumber_per_cm": 390, "bonded_neighbours_Å": {"N53": "Si47 1.73, Si61 1.80, Si63 1.83", "Si63": "N97 1.75, N66 1.79, N53 1.83, N45 1.91, O106 2.08", "O106": "H107 0.96, Si63 2.08", "H107": "O106 0.96"}, "bader_charges_e": {"N53": -2.27, "Si63": 3.07, "O106": -1.35, "H107": 0.6, "sum over the atoms from the gas": -0.15}, "gap_eV": {"r²SCAN+rVV10": 3.42, "HSE06-D3(BJ)": 4.02}, "dipole_e_Å": 0.75, "other_bonds_since_the_reactants": "N103–H108 formed, and O106–H108 parted"}, {"state": "intermediate 1", "is": "a minimum", "energy_eV": 0.97, "lengths_Å": {"Si63–O106": 1.9, "N53–H107": 3.13, "O106–H107": 0.96, "Si63–N53": 1.86}, "other_bonds_since_the_reactants": "N103–H108 formed, and O106–H108 parted"}, {"state": "saddle 2", "is": "a saddle", "energy_eV": 1.16, "lengths_Å": {"Si63–O106": 1.76, "N53–H107": 2.2, "O106–H107": 0.96, "Si63–N53": 2.13}, "angles_deg": {"H107–O106–Si63": 107, "N53–Si63–O106": 82, "O106–H107–N53": 101, "Si63–N53–H107": 62}, "bonded_neighbours_Å": {"N53": "Si47 1.71, Si61 1.74, Si63 2.13", "Si63": "O106 1.76, N66 1.79, N97 1.81, N45 1.85, N53 2.13", "O106": "H107 0.96, Si63 1.76", "H107": "O106 0.96"}, "bader_charges_e": {"N53": -2.23, "Si63": 3.06, "O106": -1.46, "H107": 0.64, "sum over the atoms from the gas": -0.26}, "gap_eV": {"r²SCAN+rVV10": 3.47, "HSE06-D3(BJ)": 4.03}, "dipole_e_Å": 0.71, "other_bonds_since_the_reactants": "N103–H108 formed, and O106–H108 parted"}, {"state": "intermediate 2", "is": "a minimum", "energy_eV": 0.53, "lengths_Å": {"Si63–O106": 1.63, "N53–H107": 1.64, "O106–H107": 1.02, "Si63–N53": 3.01}, "other_bonds_since_the_reactants": "N103–H108 formed, and O106–H108 parted"}, {"state": "saddle 3", "is": "a saddle", "energy_eV": 0.59, "lengths_Å": {"Si63–O106": 1.6, "N53–H107": 1.28, "O106–H107": 1.22, "Si63–N53": 3.0}, "angles_deg": {"H107–O106–Si63": 97, "N53–Si63–O106": 56, "O106–H107–N53": 168, "Si63–N53–H107": 37}, "imaginary_wavenumber_per_cm": 682, "bonded_neighbours_Å": {"N53": "H107 1.28, Si61 1.67, Si47 1.68", "Si63": "O106 1.60, N97 1.75, N66 1.78, N45 1.79", "O106": "H107 1.22, Si63 1.60", "H107": "O106 1.22, N53 1.28"}, "bader_charges_e": {"N53": -2.14, "Si63": 3.11, "O106": -1.51, "H107": 0.54, "sum over the atoms from the gas": -0.49}, "gap_eV": {"r²SCAN+rVV10": 3.65, "HSE06-D3(BJ)": 4.26}, "dipole_e_Å": 0.6, "other_bonds_since_the_reactants": "N103–H108 formed, and O106–H108 parted"}, {"state": "the path's end", "is": "a minimum", "energy_eV": -0.67, "lengths_Å": {"Si63–O106": 1.64, "N53–H107": 1.02, "O106–H107": 3.28, "Si63–N53": 3.13}, "stiff_vibrations_per_cm": [1568, 1577, 3365, 3479, 3489, 3491, 3562, 3575], "bonded_neighbours_Å": {"N53": "H107 1.02, Si47 1.72, Si61 1.73", "Si63": "O106 1.64, N97 1.74, N66 1.76, N45 1.79", "O106": "H108 0.98, Si63 1.64", "H107": "N53 1.02"}, "bader_charges_e": {"N53": -1.96, "Si63": 3.11, "O106": -1.49, "H107": 0.43, "sum over the atoms from the gas": -0.41}, "gap_eV": {"r²SCAN+rVV10": 3.89, "HSE06-D3(BJ)": 4.52}, "dipole_e_Å": 0.33}]}, "structures": {"about": "Positions in Å of the reacting groups and the atoms that hold them, with the vacuum along +z. The minima and saddles are r²SCAN+rVV10's. The slab is periodic in its plane, so two bonded atoms may be printed a cell apart.", "the path's start": "N45 13.01 5.35 11.26; Si47 10.04 5.75 11.45; N53 10.53 4.12 11.84; Si61 9.44 2.78 12.28; Si63 12.20 4.28 12.41; N66 12.93 2.69 12.61; N97 12.37 5.06 13.93; N103 11.47 1.57 14.88; O106 10.90 3.83 16.35; H107 11.42 3.88 17.16; H108 11.19 3.01 15.88", "saddle 1": "N45 12.98 5.33 11.24; Si47 10.08 5.74 11.46; N53 10.58 4.18 11.99; Si61 9.45 2.81 12.31; Si63 12.25 4.35 12.71; N66 12.98 2.71 12.70; N97 13.08 5.45 13.79; N103 11.48 1.50 14.87; O106 11.41 3.90 14.56; H107 11.53 4.68 15.11; H108 11.46 2.68 14.99", "saddle 2": "N45 13.01 5.35 11.28; Si47 10.09 5.70 11.45; N53 10.55 4.11 11.87; Si61 9.48 2.81 12.26; Si63 12.46 4.41 12.77; N66 13.02 2.72 12.67; N97 13.84 5.10 13.74; N103 11.57 1.77 14.84; O106 11.48 4.49 14.23; H107 10.60 4.78 13.96; H108 11.49 2.82 14.89", "saddle 3": "N45 13.15 5.37 11.45; Si47 10.02 5.72 11.45; N53 10.21 4.09 11.82; Si61 9.36 2.71 12.23; Si63 12.94 4.50 13.00; N66 13.15 2.76 12.70; N97 14.28 5.05 13.98; N103 11.43 1.84 14.78; O106 11.58 4.63 13.83; H107 10.82 4.31 12.92; H108 11.98 2.55 15.25", "the path's end": "N45 13.13 5.38 11.44; Si47 10.05 5.73 11.45; N53 10.28 4.04 11.63; Si61 9.34 2.73 12.25; Si63 13.05 4.52 13.01; N66 13.12 2.79 12.69; N97 14.40 5.03 13.99; N103 11.54 2.01 14.80; O106 11.79 4.80 14.02; H107 11.02 3.68 11.03; H108 11.57 3.94 14.46"}, "run_times": ["search for the lowest product with the learned potential PET-MAD and D3(BJ) (108 atoms): 621 s on 16 vCPUs (AMD EPYC).", "search for the step's paths with the learned potential PET-MAD and D3(BJ) (108 atoms): 2,846 s on 16 vCPUs (AMD EPYC).", "starts for a second search with the learned potential PET-MAD and D3(BJ) (108 atoms): 412 s on 8 vCPUs (AMD EPYC).", "searches for saddles and their ends with a learned potential, and not DFT (108 atoms): 66 s on one shared H100.", "single points on a second search's paths with the learned potential PET-MAD and D3(BJ) (108 atoms): 182 s on 4 vCPUs (AMD EPYC).", "r²SCAN+rVV10 relaxation in VASP, with the learned potential PET-MAD choosing the steps, 10 runs (105 to 108 atoms): 206 to 558 s each on 32 vCPUs (AMD EPYC, Intel Xeon).", "r²SCAN+rVV10 single point in VASP, after a rough start in RPBE, 22 runs (105 to 108 atoms): 155 to 328 s each on 32 vCPUs (AMD EPYC, Intel Xeon).", "r²SCAN+rVV10 relaxation of a molecule in VASP, with the learned potential PET-MAD choosing the steps (3 atoms): 79 s on 8 vCPUs (AMD EPYC).", "r²SCAN+rVV10 single point of a molecule in VASP, after a rough start in RPBE (3 atoms): 91 s on 8 vCPUs (AMD EPYC).", "r²SCAN+rVV10 search for saddles and their ends in VASP, with the learned potential PET-MAD choosing the steps (108 atoms): 17,395 s on 32 vCPUs (AMD EPYC).", "first guesses at the step's saddles with the learned potential PET-MAD and D3(BJ) (108 atoms): 470 s on 16 vCPUs (AMD EPYC).", "relaxations with a learned potential, and not DFT (108 atoms): 44 s on one shared H100.", "checks of the proposed structures with the learned potential PET-MAD and D3(BJ) (108 atoms): 22 s on 8 vCPUs (AMD EPYC).", "rev-vdW-DF2 single point in VASP, after a rough start in RPBE, 10 runs (105 to 108 atoms): 96 to 186 s each on 16 vCPUs (AMD EPYC, Intel Xeon).", "RPBE single point in VASP, after a rough start in RPBE, 10 runs (105 to 108 atoms): 85 to 164 s each on 16 vCPUs (AMD EPYC, Intel Xeon).", "HSE06-D3(BJ) single point in VASP, after a rough start in RPBE, 10 runs (105 to 108 atoms): 138 to 546 s each on 32 vCPUs (AMD EPYC, Intel Xeon).", "rev-vdW-DF2 single point of a molecule in VASP, after a rough start in RPBE (3 atoms): 38 s on 8 vCPUs (Intel Xeon).", "RPBE single point of a molecule in VASP, after a rough start in RPBE (3 atoms): 19 s on 8 vCPUs (Intel Xeon).", "HSE06-D3(BJ) single point of a molecule in VASP, after a rough start in RPBE (3 atoms): 25 s on 8 vCPUs (Intel Xeon).", "r²SCAN+rVV10 force constants by finite differences in VASP, 11 runs (105 to 108 atoms): 3,204 to 5,357 s each on 32 vCPUs (AMD EPYC, Intel Xeon).", "r²SCAN+rVV10 force constants by finite differences in VASP (3 atoms): 425 s on 8 vCPUs (Intel Xeon).", "r²SCAN+rVV10 search for a saddle and its ends in VASP, with the learned potential PET-MAD choosing the steps, 3 runs (108 atoms): 933 to 1,688 s each on 32 vCPUs (AMD EPYC, Intel Xeon)."]}